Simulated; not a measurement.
{"series": "Responses to fields and strains: AlN with 4 La on cation sites, in a cell of 48 formula units, as a film", "what_changes": "the strain", "about": "These values are gathered from the members' own records, and the series may have further members that aren't given here. A pair of members is compared in the methods that have both. The methods disagree on it if two put it in opposite orders, each by more than any stated margin, and it's otherwise too close to tell if one is within that margin. Signs are counted likewise. A percentage is null where the mean size is within the margin. Agreement between methods doesn't show that they're right.", "quantities": [{"quantity": "the wurtzite phase's static permittivity along c", "methods_and_checks": ["DFT, for one domain at 0 K, from structures that the learned potential PET-MAD proposed. Each functional has its own relaxations. Against measurements, the static permittivity of stress-free cells in r²SCAN+rVV10 had errors of −35 to +15% (9 values) in AlN and its alloys."], "members": [{"member": "-3%", "r²SCAN+rVV10": 10.95, "r²SCAN": 10.97, "PBEsol": 11.71, "LDA": 11.49}, {"member": "-2%", "r²SCAN+rVV10": 11.02, "r²SCAN": 11.05, "PBEsol": 11.78, "LDA": 11.54}, {"member": "-1%", "r²SCAN+rVV10": 11.15, "r²SCAN": 11.18, "PBEsol": 11.91, "LDA": 11.66}, {"member": "0%", "r²SCAN+rVV10": 11.33, "r²SCAN": 11.35, "PBEsol": 12.11, "LDA": 11.85}, {"member": "1%", "r²SCAN+rVV10": 11.54, "r²SCAN": 11.56, "PBEsol": 12.37, "LDA": 12.09}, {"member": "2%", "r²SCAN+rVV10": 11.8, "r²SCAN": 11.8, "PBEsol": 12.69, "LDA": 12.4}, {"member": "3%", "r²SCAN+rVV10": 12.12, "r²SCAN": 12.1, "PBEsol": 13.09, "LDA": 12.8}], "agreement": {"margin": 0.05, "all methods": {"on_each_member's_sign": {"agree": 7, "disagree": 0}, "on_each_pair's_order": {"agree": 20, "disagree": 0, "too_close_to_tell": 1}}, "r²SCAN against r²SCAN+rVV10": {"on_each_member's_sign": {"agree": 7, "disagree": 0}, "on_each_pair's_order": {"agree": 21, "disagree": 0}, "mean_difference": 0.0143, "mean_absolute_difference_as_percent_of_the_mean_size": 0.2, "mean_absolute_difference_in_changes_between_members_as_percent_of_their_mean_size": 3.8}, "PBEsol against r²SCAN+rVV10": {"on_each_member's_sign": {"agree": 7, "disagree": 0}, "on_each_pair's_order": {"agree": 21, "disagree": 0}, "mean_difference": 0.821, "mean_absolute_difference_as_percent_of_the_mean_size": 7.2, "mean_absolute_difference_in_changes_between_members_as_percent_of_their_mean_size": 17.6}, "LDA against r²SCAN+rVV10": {"on_each_member's_sign": {"agree": 7, "disagree": 0}, "on_each_pair's_order": {"agree": 20, "disagree": 0, "too_close_to_tell": 1}, "mean_difference": 0.56, "mean_absolute_difference_as_percent_of_the_mean_size": 4.9, "mean_absolute_difference_in_changes_between_members_as_percent_of_their_mean_size": 12.8}}}, {"quantity": "the wurtzite phase's e33, in C/m²", "methods_and_checks": ["DFT, for one domain at 0 K, from structures that the learned potential PET-MAD proposed. Each functional has its own relaxations. Against measurements, the constants e of stress-free cells in r²SCAN+rVV10 had errors of −13 to +24% (14 values) in AlN and its alloys."], "members": [{"member": "-3%", "r²SCAN+rVV10": 1.02, "r²SCAN": 0.97, "PBEsol": 1.1, "LDA": 1.17}, {"member": "-2%", "r²SCAN+rVV10": 1.16, "r²SCAN": 1.11, "PBEsol": 1.25, "LDA": 1.32}, {"member": "-1%", "r²SCAN+rVV10": 1.33, "r²SCAN": 1.28, "PBEsol": 1.42, "LDA": 1.49}, {"member": "0%", "r²SCAN+rVV10": 1.5, "r²SCAN": 1.45, "PBEsol": 1.61, "LDA": 1.68}, {"member": "1%", "r²SCAN+rVV10": 1.7, "r²SCAN": 1.65, "PBEsol": 1.82, "LDA": 1.89}, {"member": "2%", "r²SCAN+rVV10": 1.92, "r²SCAN": 1.86, "PBEsol": 2.06, "LDA": 2.13}, {"member": "3%", "r²SCAN+rVV10": 2.17, "r²SCAN": 2.11, "PBEsol": 2.34, "LDA": 2.41}], "agreement": {"margin": 0.015, "all methods": {"on_each_member's_sign": {"agree": 7, "disagree": 0}, "on_each_pair's_order": {"agree": 21, "disagree": 0}}, "r²SCAN against r²SCAN+rVV10": {"on_each_member's_sign": {"agree": 7, "disagree": 0}, "on_each_pair's_order": {"agree": 21, "disagree": 0}, "mean_difference": -0.0529, "mean_absolute_difference_as_percent_of_the_mean_size": 3.4, "mean_absolute_difference_in_changes_between_members_as_percent_of_their_mean_size": 0.9}, "PBEsol against r²SCAN+rVV10": {"on_each_member's_sign": {"agree": 7, "disagree": 0}, "on_each_pair's_order": {"agree": 21, "disagree": 0}, "mean_difference": 0.114, "mean_absolute_difference_as_percent_of_the_mean_size": 7.4, "mean_absolute_difference_in_changes_between_members_as_percent_of_their_mean_size": 7.5}, "LDA against r²SCAN+rVV10": {"on_each_member's_sign": {"agree": 7, "disagree": 0}, "on_each_pair's_order": {"agree": 21, "disagree": 0}, "mean_difference": 0.184, "mean_absolute_difference_as_percent_of_the_mean_size": 11.9, "mean_absolute_difference_in_changes_between_members_as_percent_of_their_mean_size": 7.5}}}, {"quantity": "the wurtzite phase's d33 with its plane clamped, in pm/V", "methods_and_checks": ["DFT, for one domain at 0 K, from structures that the learned potential PET-MAD proposed. Each functional has its own relaxations. Against measurements, the constants d of stress-free cells in r²SCAN+rVV10 had errors of −22 to +28% (9 values) in AlN and its alloys."], "members": [{"member": "-3%", "r²SCAN+rVV10": 2.55, "r²SCAN": 2.44, "PBEsol": 2.96, "LDA": 3.0}, {"member": "-2%", "r²SCAN+rVV10": 3.07, "r²SCAN": 2.96, "PBEsol": 3.56, "LDA": 3.58}, {"member": "-1%", "r²SCAN+rVV10": 3.7, "r²SCAN": 3.58, "PBEsol": 4.29, "LDA": 4.29}, {"member": "0%", "r²SCAN+rVV10": 4.46, "r²SCAN": 4.32, "PBEsol": 5.19, "LDA": 5.15}, {"member": "1%", "r²SCAN+rVV10": 5.38, "r²SCAN": 5.22, "PBEsol": 6.31, "LDA": 6.25}, {"member": "2%", "r²SCAN+rVV10": 6.56, "r²SCAN": 6.35, "PBEsol": 7.75, "LDA": 7.67}, {"member": "3%", "r²SCAN+rVV10": 8.13, "r²SCAN": 7.84, "PBEsol": 9.72, "LDA": 9.64}], "agreement": {"margin": 0.05, "all methods": {"on_each_member's_sign": {"agree": 7, "disagree": 0}, "on_each_pair's_order": {"agree": 21, "disagree": 0}}, "r²SCAN against r²SCAN+rVV10": {"on_each_member's_sign": {"agree": 7, "disagree": 0}, "on_each_pair's_order": {"agree": 21, "disagree": 0}, "mean_difference": -0.163, "mean_absolute_difference_as_percent_of_the_mean_size": 3.4, "mean_absolute_difference_in_changes_between_members_as_percent_of_their_mean_size": 3.1}, "PBEsol against r²SCAN+rVV10": {"on_each_member's_sign": {"agree": 7, "disagree": 0}, "on_each_pair's_order": {"agree": 21, "disagree": 0}, "mean_difference": 0.847, "mean_absolute_difference_as_percent_of_the_mean_size": 17.5, "mean_absolute_difference_in_changes_between_members_as_percent_of_their_mean_size": 20.8}, "LDA against r²SCAN+rVV10": {"on_each_member's_sign": {"agree": 7, "disagree": 0}, "on_each_pair's_order": {"agree": 21, "disagree": 0}, "mean_difference": 0.819, "mean_absolute_difference_as_percent_of_the_mean_size": 16.9, "mean_absolute_difference_in_changes_between_members_as_percent_of_their_mean_size": 18.3}}}, {"quantity": "the wurtzite phase's thickness coupling kt², in %", "methods_and_checks": ["DFT, for one domain at 0 K, from structures that the learned potential PET-MAD proposed. Each functional has its own relaxations. Against measurements, the coupling of stress-free cells in r²SCAN+rVV10 had errors of −4 to +94% (7 values) in AlN and its alloys."], "members": [{"member": "-3%", "r²SCAN+rVV10": 2.6, "r²SCAN": 2.4, "PBEsol": 3.0, "LDA": 3.3}, {"member": "-2%", "r²SCAN+rVV10": 3.5, "r²SCAN": 3.3, "PBEsol": 4.1, "LDA": 4.4}, {"member": "-1%", "r²SCAN+rVV10": 4.7, "r²SCAN": 4.4, "PBEsol": 5.5, "LDA": 5.8}, {"member": "0%", "r²SCAN+rVV10": 6.3, "r²SCAN": 5.9, "PBEsol": 7.2, "LDA": 7.6}, {"member": "1%", "r²SCAN+rVV10": 8.2, "r²SCAN": 7.7, "PBEsol": 9.5, "LDA": 9.9}, {"member": "2%", "r²SCAN+rVV10": 10.8, "r²SCAN": 10.2, "PBEsol": 12.4, "LDA": 13.0}, {"member": "3%", "r²SCAN+rVV10": 14.1, "r²SCAN": 13.4, "PBEsol": 16.4, "LDA": 17.0}], "agreement": {"margin": 0.15, "all methods": {"on_each_member's_sign": {"agree": 7, "disagree": 0}, "on_each_pair's_order": {"agree": 21, "disagree": 0}}, "r²SCAN against r²SCAN+rVV10": {"on_each_member's_sign": {"agree": 7, "disagree": 0}, "on_each_pair's_order": {"agree": 21, "disagree": 0}, "mean_difference": -0.414, "mean_absolute_difference_as_percent_of_the_mean_size": 5.8, "mean_absolute_difference_in_changes_between_members_as_percent_of_their_mean_size": 4.8}, "PBEsol against r²SCAN+rVV10": {"on_each_member's_sign": {"agree": 7, "disagree": 0}, "on_each_pair's_order": {"agree": 21, "disagree": 0}, "mean_difference": 1.13, "mean_absolute_difference_as_percent_of_the_mean_size": 15.7, "mean_absolute_difference_in_changes_between_members_as_percent_of_their_mean_size": 15.6}, "LDA against r²SCAN+rVV10": {"on_each_member's_sign": {"agree": 7, "disagree": 0}, "on_each_pair's_order": {"agree": 21, "disagree": 0}, "mean_difference": 1.54, "mean_absolute_difference_as_percent_of_the_mean_size": 21.5, "mean_absolute_difference_in_changes_between_members_as_percent_of_their_mean_size": 18.6}}}, {"quantity": "the wurtzite phase's C33, in GPa", "methods_and_checks": ["DFT, for one domain at 0 K, from structures that the learned potential PET-MAD proposed. Each functional has its own relaxations. Against measurements, the stiffness of stress-free cells in r²SCAN+rVV10 had errors of −16 to +14% (19 values) in AlN and its alloys."], "members": [{"member": "-3%", "r²SCAN+rVV10": 399.0, "r²SCAN": 396.0, "PBEsol": 371.0, "LDA": 389.0}, {"member": "-2%", "r²SCAN+rVV10": 378.0, "r²SCAN": 377.0, "PBEsol": 351.0, "LDA": 368.0}, {"member": "-1%", "r²SCAN+rVV10": 358.0, "r²SCAN": 357.0, "PBEsol": 331.0, "LDA": 347.0}, {"member": "0%", "r²SCAN+rVV10": 337.0, "r²SCAN": 336.0, "PBEsol": 310.0, "LDA": 325.0}, {"member": "1%", "r²SCAN+rVV10": 316.0, "r²SCAN": 315.0, "PBEsol": 289.0, "LDA": 302.0}, {"member": "2%", "r²SCAN+rVV10": 293.0, "r²SCAN": 293.0, "PBEsol": 266.0, "LDA": 278.0}, {"member": "3%", "r²SCAN+rVV10": 267.0, "r²SCAN": 269.0, "PBEsol": 240.0, "LDA": 250.0}], "agreement": {"margin": 1.5, "all methods": {"on_each_member's_sign": {"agree": 7, "disagree": 0}, "on_each_pair's_order": {"agree": 21, "disagree": 0}}, "r²SCAN against r²SCAN+rVV10": {"on_each_member's_sign": {"agree": 7, "disagree": 0}, "on_each_pair's_order": {"agree": 21, "disagree": 0}, "mean_difference": -0.714, "mean_absolute_difference_as_percent_of_the_mean_size": 0.4, "mean_absolute_difference_in_changes_between_members_as_percent_of_their_mean_size": 2.8}, "PBEsol against r²SCAN+rVV10": {"on_each_member's_sign": {"agree": 7, "disagree": 0}, "on_each_pair's_order": {"agree": 21, "disagree": 0}, "mean_difference": -27.1, "mean_absolute_difference_as_percent_of_the_mean_size": 8.1, "mean_absolute_difference_in_changes_between_members_as_percent_of_their_mean_size": 0.5}, "LDA against r²SCAN+rVV10": {"on_each_member's_sign": {"agree": 7, "disagree": 0}, "on_each_pair's_order": {"agree": 21, "disagree": 0}, "mean_difference": -12.7, "mean_absolute_difference_as_percent_of_the_mean_size": 3.8, "mean_absolute_difference_in_changes_between_members_as_percent_of_their_mean_size": 5.6}}}]}